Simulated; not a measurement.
{"formula": "Cs", "space_group": "Im-3m", "property": "the elastic constants, and the bulk, shear and Young's moduli, in HSE06", "method": {"name": "small strains in HSE06, starting from the crystal as relaxed in HSE06", "program": "dft", "run_in": "HSE06", "as_run": ["The DFT code strained the relaxed crystal in HSE06. Its stresses are corrected for a coarse k-mesh by runs of r²SCAN. r²SCAN has next to no gap there, so that correction is rough."], "by_quantity": ["elastic constant C₁₁, elastic constant C₁₂, elastic constant C₁₃, elastic constant C₃₃, elastic constant C₄₄, elastic constant C₆₆: HSE06; from a calculation that gave no moduli"], "in_general": "The crystal is relaxed in HSE06, with D3 dispersion if its ground state is in HSE06+D3 or has layers, chains or molecules, and strained slightly along each independent direction, in its magnetic order. Each cell's atoms are relaxed on a coarse k-mesh, and r²SCAN's change of stress on a fine one corrects for that, except in magnetic, correlated or nearly gapless insulators. The moduli are Hill's means at 0 K. The DFT code relaxes the crystal and each strained cell's atoms, and gives the stresses. Our own scripts combine them and fit the constants.", "caveats": ["Those differ slightly, which adds to the error of any difference between the runs, and can by itself fail a check."]}, "caution": "Some of these results are doubtful; see the notes after them.", "values": {"bulk_modulus_in_HSE06_in_GPa": null, "shear_modulus_in_HSE06_in_GPa": null, "Young's_modulus_in_HSE06_in_GPa": null}, "structure": {"cell": {"a": 6.233}, "sites": [["Cs", "2a", 0, 0, 0]], "relaxed_in": "HSE06", "starting_structure": "a measured one from the Crystallography Open Database"}, "notes_on_the_results": {"notes": ["The DFT code strained the relaxed crystal in HSE06. Its stresses are corrected for a coarse k-mesh by runs of r²SCAN. r²SCAN has next to no gap there, so that correction is rough.", "Elastic constants in GPa (atoms relaxed under strains of about 2%): C₁₁ = 2.2, C₁₂ = 1.9, C₄₄ = 1.4.", "Hill's mean would give a bulk modulus of 2.0 GPa and a shear modulus of 0.6 GPa. Those may be far off, and don't count as results, since a strain in the proportions ε₁ = ε₂ = −0.5, ε₃ = 1 costs too little to tell whether the crystal is mechanically stable.", "With 729 k-points on the coarse mesh in place of 512, it isn't clearly stable either."], "on_the_method": {"caveats": ["With 729 k-points on the coarse mesh in place of 512, it isn't clearly stable either."]}}, "run_times": {"this_calculation": ["r²SCAN relaxation in a fixed cell for the elastic constants (1 atom, 15×15×15 k-mesh, 1 step): 4 s on 4 vCPUs (AMD EPYC).", "r²SCAN relaxation in a fixed cell for the elastic constants, 2 runs (1 atom, 15×15×15 k-mesh, 1 step): 4 s each on 16 vCPUs (AMD EPYC).", "HSE06 relaxation in a fixed cell for the elastic constants, 2 runs (1 atom, 8×8×8 k-mesh, 1 step): 31 to 35 s each on 16 vCPUs (AMD EPYC).", "r²SCAN single point for the elastic constants, 4 runs (1 atom): from 5 s (8×8×8 k-mesh) to 6 s (9×9×9 k-mesh) on 4 vCPUs (AMD EPYC), summing to 22 s.", "r²SCAN single point for the elastic constants, 2 runs (1 atom, 15×15×15 k-mesh): 8 s each on 4 vCPUs (AMD EPYC).", "HSE06 single point for the elastic constants, 2 runs (1 atom, 9×9×9 k-mesh): 61 s to 2.3 min each on 16 vCPUs (AMD EPYC).", "Together these used 76 vCPU-minutes."]}}